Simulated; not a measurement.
{"formula": "Rb3Tl3PuBr8", "space_group": "R-3m", "property": "magnetic ground state among collinear orders", "method": {"name": "r²SCAN+rVV10", "program": "dft", "known_error": "On compounds of Ce, Yb and the actinides in our tests, it told rightly whether a magnet has a net moment or is an antiferromagnet in 29 of 41, and gave moments to 30 of 43 that have no magnetic order."}, "notes": ["The moments are spins alone, and a site's is that within a sphere whose radius is about 0.4 of its atom's shortest bond.", "The values with spin–orbit coupling rest on a further run, with no atom moved and the spins started along c. All the others leave it out. A small change in an actinide's spin doesn't show that the coupling matters little.", "A partly filled 5f shell has several states in r²SCAN, and a calculation can end in one that is up to 0.1 eV per atom above the lowest, with another gap and another ranking of the magnetic orders.", "The moments on plutonium are the spins alone, without the orbital moment, which opposes the spin and is usually as large or larger. The real moments on plutonium, and their order, may be quite different, or they may vanish. With five 5f electrons plutonium's real moment is about 1 μB at most, and with six it is zero, so a larger spin here doesn't mean a larger real moment.", "r²SCAN puts the filled 5f levels of plutonium too high and the empty ones too low, so the real gap may be much wider than r²SCAN's, as it was by 1.5 to 2 eV in our tests of three dioxides.", "With spin–orbit coupling a gap in r²SCAN+rVV10 is usually too narrow, so it needn't be nearer the real one than the gap without."], "caution": "Some of these results are doubtful; see the notes after them.", "values": {"magnetic_order": "ferromagnetic", "kind_of_order_is_decided_in_this_method": false, "net_moment_μB_per_formula_unit": 5.99, "magnetisation_T": 0.12, "site_moments_μB": {"Pu": 5.51}, "with_spin_orbit": {"sizes_of_spin_moments_μB": {"Pu": 5.27}, "net_spin_moment_μB_per_formula_unit": 5.71}, "without_it_on_the_same_k_points": {"sizes_of_spin_moments_μB": {"Pu": 5.51}, "net_spin_moment_μB_per_formula_unit": 5.99}, "list_of_orders_from_another_structure_or_filling": [{"order": "spins opposed in none of the Pu–Pu pairs at 9.32 Å and all at 9.56 Å", "energy_meV_per_magnetic_atom": -4.6}, {"order": "spins opposed in all of the Pu–Pu pairs at 9.32 Å and all at 9.56 Å", "energy_meV_per_magnetic_atom": -0.4}, {"order": "parallel spins", "energy_meV_per_magnetic_atom": 0}, {"order": "spins opposed in half of the Pu–Pu pairs at 9.32 Å and none at 9.56 Å", "energy_meV_per_magnetic_atom": 1.4}]}, "structure": {"cell": {"a": 9.344, "c": 23.826}, "sites": [["Rb", "9d", 0.5, 0, 0.5], ["Tl", "9e", 0.5, 0, 0], ["Pu", "3a", 0, 0, 0], ["Br", "6c", 0, 0, 0.2519], ["Br", "18h", 0.1515, 0.8485, 0.0737]], "relaxed_in": "r²SCAN+rVV10", "starting_structure": "a calculated one from the Alexandria database"}, "ground_state": {"method": "r²SCAN+rVV10", "program": "dft", "energy_above_hull_meV_per_atom": 97}, "notes_on_the_results": {"notes": ["Opposed spins lay about as low or lower in the rougher runs, and that order may not have been relaxed in the structure by which parallel spins then gained, so the kind of order isn't decided.", "By their coarse meshes of k-points, the list's energies can be several meV off.", "The runs in the list of orders had another structure, spin state or filling of the orbitals than the ground state, so their energies don't measure the coupling of its spins.", "This is the lowest state found from 11 collinear starts. The list's distances and energies, per Pu, are from rougher runs with fewer k-points, on one structure close to the final one. With the two compared states relaxed and with the full k-points, the best other state (spins opposed in half of the pairs at 9.32 Å and none at 9.56 Å) lies 1.2 meV per Pu higher. The list leaves out further states, from +4.4 up.", "Parallel spins gain 129 meV per Pu on leaving the crystal's symmetry, under which the electrons share a degenerate level's orbitals equally. That comes from filling some of those orbitals rather than others, together with the distortion, and mostly from the filling if the atoms hardly move.", "Spin–orbit coupling, which the search of orders leaves out, splits an f shell's levels by itself, so the real crystal may gain nothing by distorting.", "A distortion to a lower symmetry strains the crystal by up to 0.6%, which is averaged out in the structure that is given."]}}